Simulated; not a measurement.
{"formula": "Ca3Cu2V3O12", "space_group": "I4_1/acd", "property": "magnetic ground state among collinear orders", "method": {"name": "r²SCAN+U (U = 3 eV on Cu and 1 eV on V)", "program": "dft", "known_error": "It can choose the wrong order, or give one to a crystal that really has none, and on three antiferromagnets of divalent Cu in our tests, r²SCAN with a U made the strongest coupling 1.3 to 1.9 times the measured one. Its competing phases and elements may have used any of our builds. Put on one zero, their energies agreed within 0.13 meV per atom in nine of ten, but about one magnetic run in fifty ended in another state."}, "notes": ["The moments are spins alone, and a site's is that within a sphere whose radius is about 0.4 of its atom's shortest bond.", "A label such as V1 counts that element's sites, in the structure's order.", "With a U, an order of the d orbitals can distort a crystal far more than it really does."], "caution": "Some of these results are doubtful; see the notes after them.", "values": {"magnetic_order": "ferromagnetic", "kind_of_order_is_decided_in_this_method": false, "net_moment_μB_per_formula_unit": 1.0, "magnetisation_T": 0.049, "site_moments_μB": {"Cu": 0.43, "V1": -0.08, "O2": 0.04}, "spin_polarisation_at_fermi_level_percent": -100, "whole_band_gap_of_the_insulating_spin_eV": 2.69, "list_of_orders": [{"order": "parallel spins", "energy_meV_per_magnetic_atom": 0}, {"order": "spins opposed in half of the Cu–Cu pairs at 5.38 Å and half at 6.17 Å", "energy_meV_per_magnetic_atom": 3.8}, {"order": "spins opposed in 1/4 of the Cu–Cu pairs at 5.38 Å and 1/4 at 6.17 Å", "energy_meV_per_magnetic_atom": 6.5}, {"order": "spins opposed in half of the Cu–Cu pairs at 5.38 Å and 3/4 at 6.17 Å", "energy_meV_per_magnetic_atom": 12.1}, {"order": "spins opposed in all of the Cu–Cu pairs at 5.38 Å and none at 6.17 Å", "energy_meV_per_magnetic_atom": 41}]}, "structure": {"origin_choice": 2, "cell": {"a": 12.34, "c": 12.602}, "sites": [["Ca", "8b", 0, 0.25, 0.125], ["Ca", "16e", 0.1249, 0, 0.25], ["Cu", "16c", 0, 0, 0], ["V", "8a", 0, 0.25, 0.375], ["V", "16e", 0.3746, 0, 0.25], ["O", "32g", 0.0374, 0.059, 0.6621], ["O", "32g", 0.051, 0.1535, 0.9611], ["O", "32g", 0.1579, 0.0367, 0.4432]], "relaxed_in": "r²SCAN+U (U = 3 eV on Cu and 1 eV on V)", "starting_structure": "a calculated one from the Materials Project"}, "ground_state": {"method": "r²SCAN+U", "program": "dft", "energy_above_hull_meV_per_atom": 16}, "notes_on_the_results": {"notes": ["By their coarse meshes of k-points, the list's energies can be several meV off.", "The polarisation is averaged over about 0.1 eV, and is negative since it favours the minority spin.", "The crystal's relaxation began in space group Ia-3d with 80 atoms in the primitive cell, and didn't keep that symmetry.", "The magnetic order is undecided, since the lowest states are too close to rank with confidence. One of them has opposed spins and no net moment, and the values are for another.", "This is the lowest state found from 15 collinear starts. The list's distances and energies, per Cu, are from rougher runs with fewer k-points, on the structure relaxed from parallel spins. With the full k-points, and relaxed only where that promised a gain, the best other state lies 3.6 meV per Cu higher. The best other state turns over less often than the simplest orders do, as with two layers up and two down, or unevenly, as with one spin in four. Against parallel spins, the lowest of the simplest lies at +39 meV per Cu with the full k-points. The list leaves out further states, from +11.8 up.", "The electrons with a U may settle in several states, and this is the lowest that a search found in this cell. The orbitals with a U have less symmetry than the starting structure, and the atoms were free to follow. A run that starts from free atoms' orbitals, with high parallel spins, ends instead in another metallic state. That lies 8 meV per atom above the lowest state that a search of the orbitals finds, with both on a starting guess that a learned potential had relaxed and DFT hadn't.", "The ground state's Fermi level lies about 0.2 eV above a gap of about 0.8 eV, with 4 electrons between them for every 80 atoms, and about 0.3 eV below a gap of about 1.0 eV, with 4 holes between them for every 80 atoms. It is a half-metal, with its gap in the majority spin.", "The crystal comes out as a metal with its U, which suits insulators: a U favours moments, and an order of charges or orbitals that would open a gap can be missed."]}}